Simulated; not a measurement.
{"property": "adsorption energy", "adsorbate": "HfCp(NMe2)3", "adsorbate_name": "(cyclopentadienyl)tris(dimethylamido)hafnium", "adsorbate_formula": "C11H23HfN3", "surface": "Mo(110), with half a layer of O in threefold hollows (2×1)", "series": ["Adsorption of compounds of Hf on Mo(110), with half a layer of O in threefold hollows (2×1), changing the ligands", "Adsorption of HfCp(NMe2)3 on metals with adsorbed O, changing the metal, with its usual cover of O", "Adsorption of HfCp(NMe2)3 on the metals, nitrides and oxides that meet in selective deposition, changing the surface"], "definition": "The energy of the slab with one adsorbate, less those of the relaxed clean slab and the free adsorbate, so that a negative one means binding. It has no zero-point, thermal or spin–orbit term.", "method": "Plane-wave PAW DFT, with a dipole correction and Gaussian smearing of 0.2 eV, extrapolated to none. r²SCAN+rVV10 relaxed the slabs at a cutoff of 570 eV with a Γ-centred 3×3 mesh. rev-vdW-DF2 and vdW-DF2 each relaxed the lowest structure and its references again, with no search of its own (so a looser form may be lower in it) and with the slab scaled to its own lattice, at 510 eV (570 for vdW-DF2). The free adsorbate is in a box, at Γ with 0.01 eV of smearing, relaxed from a conformer that the learned potential OrbMol chose. The DFT code's cutoffs are the middle of a smooth edge, and its single points have its search for lower electronic states. The slab's runs have no spin.", "slab": "The slab was cut from the bulk crystal, with 4 atomic layers. The lowest 2 are held at the bulk's places. Its cell has 64 Mo and 8 O, and one adsorbate on one side, which is 0.89 per nm².", "search": "The learned potential PET-MAD with D3 and another learned potential proposed poses from 240 starts and 48 further moves. DFT took a few steps in 16 trials, and went on to relax 5. The search was for the whole molecule, and didn't look for its reactions, whose products may lie much lower. A further search with PET-MAD, from 80 more starts, let the molecule's ligands slip on its metal, and DFT's trials include its best whole poses. Starts were put in contact, so a barrier may lie between the gas and a structure here.", "known_errors": "This sort of face wasn't checked against measurements. On others r²SCAN+rVV10 mostly bound small adsorbates too strongly, with mean errors of 23% for atoms, radicals and CO on bare metals, 31% for other molecules there and 41% on bare conducting compounds. Against the RPA on its own structures, on Cu, Ru, Mo and TiN, r²SCAN+rVV10 bound molecules more strongly by 0.42 eV on average (44%, in 38 cases), and atoms and radicals by 0.45 eV (12%, in 17). rev-vdW-DF2 did so by 21% and 13%. In 70 random cases, two searches that were at least as thorough as this one differed by over 0.05 eV in five (by up to 1.2 eV, or about 50%), and in a sixth only one of them found a minimum with the molecule whole. So a lower structure is missed in a few per cent or more. In 25 cases, 1.3 to 2 times the area moved the energy by 0.02 eV on average (1%), and 0.19 at most. On ten metallic faces two more held layers moved CO's and O's energies by 0.06 eV on average (2%), and by 0.13 at most.", "notes": ["The pattern of O is borrowed from W(110)."], "adsorption_energy_eV": {"r²SCAN+rVV10": -2.0, "rev-vdW-DF2": -1.49, "vdW-DF2": -0.96}, "agreement": "The 3 functionals agree on the sign. They span 1.04 eV, or 52% of r²SCAN+rVV10's value.", "lower_product_from_another_start": {"about": "So in r²SCAN+rVV10 the whole adsorbate is at best metastable. The barrier to this wasn't calculated and may be high, and other products may lie lower.", "binding": "It is split into C9H17HfN2 (bonded to the surface's Mo and O) and C2H6N (bonded to the surface's Mo). Within the adsorbate 1 Hf–N bond opened.", "energy_from_the_same_zero_eV": {"r²SCAN+rVV10": -3.4, "rev-vdW-DF2": -2.9, "vdW-DF2": -1.98}}, "log10_of_the_desorption_rate_per_s": {"about": "Only an estimate, which takes the binding energy for the barrier. Its prefactor of 1e16 per second is assumed, and could be off by two or three powers of ten. Each 0.1 eV of error in the energy is about another, and r²SCAN+rVV10 mostly binds too strongly, so the true rate is probably higher, and may lie outside the range. A reaction may come first.", "150 °C": {"r²SCAN+rVV10": -8, "range_over_the_functionals": [-8, 5]}, "300 °C": {"r²SCAN+rVV10": -2, "range_over_the_functionals": [-2, 8]}}, "in_r²SCAN+rVV10": {"geometry": {"about": "A bond here is a distance within 0.4 Å of the sum of two covalent radii, or 0.3 Å with H.", "binding": "Its Hf is bonded to 2 O of the surface; 2 of its N are each bonded to 1 Mo of the surface.", "bonds_to_the_surface": {"adsorbate Hf (which had bonds to 5 C and 3 N) to surface O (which had bonds to 3 Mo)": {"ang": [2.23, 2.43], "bond_index_ICOBI": [0.38, 0.33]}, "adsorbate N (which had bonds to 2 C and 1 Hf) to surface Mo (which had 1 O among its neighbours)": {"ang": [2.32], "bond_index_ICOBI": [0.4]}, "adsorbate N (which had bonds to 2 C and 1 Hf) to surface Mo (which had 2 O among its neighbours)": {"ang": [2.45], "bond_index_ICOBI": [0.28]}}, "height_of_its_lowest_N_over_the_outermost_O_ang": 1.19, "its_most_changed_bonds_free_and_adsorbed_ang": {"Hf–N": [[2.036, 2.327], [2.042, 2.302], [2.047, 2.088]], "Hf–C": [[2.512, 2.588], [2.535, 2.596], [2.537, 2.573], [2.559, 2.55]], "C–N": [[1.447, 1.481], [1.445, 1.477], [1.447, 1.468], [1.457, 1.476]]}, "largest_move_in_the_slab_but_for_H_ang": {"Mo": 0.29}, "shortest_distance_to_its_periodic_images_ang": 2.65}, "parts_of_the_energy_eV": {"straining_the_slab": 0.8, "straining_the_adsorbate": 2.98, "between_its_periodic_images_without_the_slab": -0.04, "joining_the_two_in_those_shapes": -5.74}, "rVV10's_term_within_the_whole_eV": -1.42, "bader_charges_e": {"net_on_the_adsorbate's_atoms": 0.27, "at_its_closest_bonds_before_and_after": {"adsorbate Hf (which had bonds to 5 C and 3 N)": [2.35, 2.44], "surface O (which had bonds to 3 Mo)": [-1.09, -1.22], "surface Mo (which had 1 O among its neighbours)": [0.37, 0.55], "adsorbate N (which had bonds to 2 C and 1 Hf)": [-1.25, -1.2]}}, "dipole_of_the_free_adsorbate_debye": 0.21, "work_function_clean_and_covered_eV": [5.17, 3.73], "d_band_centre_of_the_clean_site_from_the_fermi_level_eV": {"Mo": -0.37}, "other_relaxed_structures": [{"binding": "Its H is near enough to the surface's Mo for a long or partial bond.", "closest_bonds": ["adsorbate H (which had bonds to 1 C) to surface Mo (which had 1 O among its neighbours), 2.30 Å"], "energy_from_the_same_zero_eV": -1.45}], "structure": {"about": "In Å, from the slab's nearest atom, with z along the outward normal.", "cell_ang": [[10.891, 0.0, 0.0], [-3.63, 10.268, 0.0], [0.0, 0.0, 32.0]], "adsorbate": ["Hf -5.10 -1.05 2.12", "C -6.22 0.99 3.17", "C -6.35 -0.06 4.11", "C -5.07 -0.35 4.62", "C -4.15 0.49 3.97", "C -4.86 1.33 3.08", "H -7.01 1.47 2.61", "H -7.26 -0.54 4.43", "H -4.81 -1.09 5.35", "H -3.09 0.50 4.17", "H -4.47 2.10 2.44", "C -7.60 -2.81 1.79", "N -7.24 -1.44 1.36", "C -8.36 -0.60 1.80", "H -7.67 -2.84 2.89", "H -8.58 -3.11 1.42", "H -6.85 -3.54 1.49", "H -8.44 -0.58 2.90", "H -8.26 0.43 1.45", "H -9.31 -0.99 1.44", "C -4.36 -4.06 2.69", "N -4.99 -2.84 3.18", "C -5.66 -3.23 4.41", "H -3.75 -3.89 1.82", "H -3.74 -4.51 3.47", "H -5.12 -4.81 2.41", "H -4.94 -3.48 5.20", "H -6.34 -2.48 4.79", "H -6.26 -4.14 4.24", "C -2.07 -1.64 1.92", "N -2.97 -0.66 1.26", "C -2.41 0.67 1.51", "H -2.17 -1.57 3.01", "H -2.32 -2.66 1.62", "H -1.02 -1.45 1.67", "H -3.03 1.45 1.03", "H -1.38 0.74 1.17", "H -2.38 0.94 2.56"], "nearest_atoms_of_the_slab": ["O 0.00 0.00 0.00", "O -10.11 -2.59 0.00", "O -3.70 -5.13 0.04", "O -5.41 0.10 0.22", "O -0.88 2.62 0.01", "O -4.67 -2.51 0.23", "Mo -2.39 1.78 -1.15", "Mo -6.96 -0.96 -0.89", "Mo -4.01 -0.87 -0.95", "O -9.15 -5.15 0.03", "Mo -8.64 -3.52 -1.11", "Mo -9.51 -0.96 -1.12", "Mo -6.03 -3.38 -1.14", "Mo -1.49 -0.86 -1.14", "O -6.40 2.58 0.04", "Mo -5.00 1.64 -1.09", "Mo -3.22 -3.48 -1.06", "Mo -7.83 1.75 -1.18", "Mo 0.48 1.63 -1.12", "Mo -0.62 -3.42 -1.16", "Mo -3.30 4.30 -1.15", "Mo -7.69 -6.05 -1.11", "Mo -5.11 -5.96 -1.15"]}}, "as_the_other_functionals_relaxed_it": {"rev-vdW-DF2": {"lattice_longer_by_percent": 0.1, "binding": "Its Hf is bonded to 1 O of the surface; 2 of its N are each bonded to 1 Mo of the surface.", "bond_from_its_Hf_to_O_ang": 2.19}, "vdW-DF2": {"lattice_longer_by_percent": 2.7, "binding": "Its Hf is bonded to 1 O of the surface; 1 of its N is bonded to 1 Mo of the surface.", "bond_from_its_Hf_to_O_ang": 2.23}}, "orbital_levels_from_the_vacuum_eV": {"about": "An empty level within 1.2 eV of the vacuum is left out.", "r²SCAN+rVV10": {"free_adsorbate": {"highest_filled": -4.55}}}, "runs_below": "They are those on the slab with its adsorbate, and any that ran out of memory. The references' had like inputs, and are left out with their warnings. The first steps were stopped after six on purpose, which the DFT code can call a failure.", "run_times": ["run in the DFT code that needed more memory, 15 runs: 79 to 346 s each on 8 vCPUs (AMD EPYC, Intel Xeon).", "relaxations with a learned potential, and not DFT (110 atoms): 63 s on one shared H100.", "search for poses with the learned potential PET-MAD-S 1.6.0 and D3, 2 runs (110 atoms): 1,338 to 1,596 s each on 16 vCPUs (AMD EPYC).", "r²SCAN+rVV10 first steps from several poses in the DFT code, 5 runs (110 atoms): 520 to 4,228 s each on 16 vCPUs (AMD EPYC, Intel Xeon).", "r²SCAN+rVV10 relaxation, 5 runs (110 atoms): 728 to 1,286 s each on 16 vCPUs (AMD EPYC).", "r²SCAN+rVV10 single point, 3 runs (110 atoms): 295 to 595 s each on 16 vCPUs (AMD EPYC).", "rev-vdW-DF2 relaxation, 2 runs (110 atoms): 1,155 to 1,274 s each on 8 vCPUs (AMD EPYC).", "rev-vdW-DF2 single point, 2 runs (110 atoms): 76 to 105 s each on 16 vCPUs (AMD EPYC).", "vdW-DF2 relaxation, 2 runs (110 atoms): 619 to 1,218 s each on 16 vCPUs (AMD EPYC).", "vdW-DF2 single point, 2 runs (110 atoms): 112 to 124 s each on 16 vCPUs (AMD EPYC)."]}